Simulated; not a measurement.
{"subject": "Diffusion of Sb along the coincidence interface of Mo(001) with TiN(001)", "series": ["Solutes and the host's own atoms diffusing along the coincidence interface of Mo(001) with TiN(001), in which the moving element changes", "Diffusion of Sb along interfaces of Mo (bcc), in which the liner or cap changes"], "method": "Plane-wave PAW r²SCAN, at a cutoff of 510 eV, with no spin–orbit coupling, zero-point energy, tunnelling or entropy. The periodic cell has 146 sites and one defect, 8.9 Å from its images. Its size is fixed, as are the atoms at its second interface, 15.0 Å away through the Mo and 8.6 Å on the other side. The perfect crystal's cell has 128 sites, and meshes that are about as dense. A learned potential proposed the defect's forms and the hops between them, some of several atoms at once, from 4.5 Å into the Mo, where heights are negative, to 1.0 Å beyond the interface. The guest wasn't tried on the sites of the TiN or inside that, where it may lie lower. An optimiser of ours then relaxed on r²SCAN's forces the forms that might be lowest, and the forms and saddles of the lowest routes, aiming at 0.03 eV/Å, on 5 k-points and with a Gaussian smearing of 0.25 eV. Those runs had no spin. It passed by those of the host's hops that the potential, corrected by the case's DFT results, put about 0.3 eV or more under their route's top. Hops in which atoms pass from site to site in a ring round the cell were left out. Each relaxed hop was traced from end to end, in steps that move no atom by more than about 1 Å, so a short one may have no points but its ends and its top. No frequencies were calculated. Each energy is a single point on 33 k-points, with a search for lower electronic states, extrapolated from a smearing of 0.15 eV. There the program solves a few k-points and interpolates to the rest, and the search's trials take a coarser mesh. The other methods are such single points on r²SCAN's deciding structures, on 33 k-points, scaled to their own volume of Mo: PBEsol (480 eV, lengths × 0.9932) and RPBE (480 eV, lengths × 1.008). Lengths, charges and moments are r²SCAN's. A route is a chain of hops that carries Sb on without end, at least partly along the named direction, and its migration barrier is its highest point over that defect's lowest form. A guest and its vacancy or extra atom travel together, within about half the cell's width, so routes on which they part are left out. Each activation energy counts from the lowest state in its own cell, so where the interface binds the mover it can have a higher one than the crystal and still carry more. An activation energy adds the cost of forming that defect from the lowest state of Sb in the same cell, with the host's atoms taken from or given to the perfect crystal.", "known_errors": "In random cases without a gap, a second search, twice as hard and on another potential, changed the easiest direction's value by 0.03 eV on average (2% of the mean value), and by over 0.1 eV in 4 of 32, and the other direction's by 0.02 eV on average (1% of the mean value), and by over 0.1 eV in 3 of 32. In tests, mostly of metals' grain boundaries, a new search in a cell of about twice the area changed the easiest direction's value by 0.15 eV on average (8% of the mean value), and by over 0.1 eV in 7 of 12, and the other direction's by 0.13 eV on average (6% of the mean value), and by over 0.1 eV in 3 of 11. One ordered boundary or interface at 0 K isn't a real one, which is more disordered and has many routes.", "lab_check": "This sort missed its lab check, of activation energies along wires' interfaces. Differences between liners or caps were off by 0.39 eV, or 128% of their measured size. Real liners and caps are often amorphous, and ours are crystals.", "clean_interface": {"method": "r²SCAN", "surface_cells_of_wire_and_partner": [8, 9], "angle_between_their_shortest_lattice_vectors_deg": 45.0, "wire_strain_percent": 0, "partner_principal_strains_percent": [-0.7, -0.7], "wire_thickness_A": 15.0, "partner_thickness_A": 8.7, "wire_atoms_in_a_full_layer": 8, "wire_atoms_added_at_the_interface": 2, "wires_outer_layers": [{"atoms": 10, "spacing_from_the_partners_first_layer_A": 2.23}], "pairs_across_the_interface": {"Mo-N": {"shortest_A": 2.03, "within_2.7_A": {"pairs_per_nm2": 11.3, "mean_A": 2.19}}, "Mo-Ti": {"shortest_A": 2.56, "within_3.77_A": {"pairs_per_nm2": 46.6, "mean_A": 3.04}}}, "work_of_separation_J_m2": 2.38, "parted_face": "The faces keep the interface's own arrangement or number of atoms, so they aren't both perfect.", "work_of_adhesion_against_a_perfect_face_J_m2": 2.26, "work_of_parting_one_layer_within_the_wire_J_m2": 4.89, "found_by": "learned potentials' searches over translations and the number of the wire's atoms, with the lowest forms relaxed in r²SCAN. The orientation and termination were chosen, and the interface was kept sharp."}, "in_the_perfect_crystal": [{"defect": "Sb on a site", "searched": {"PET-MAD": {"starts": 5, "forms": 1}, "r²SCAN": {"forms": 1}}, "forms": [{"form": "A", "Sb": {"neighbours_A": {"Mo": [2.79, 2.79, 2.79, 2.8, 2.8, 2.8, 2.8, 2.8, 3.15, 3.15, 3.15, 3.15, 3.15, 3.15]}, "next_atom_beyond_those_A": 4.47, "Voronoi_volume_A3": 16.5, "from_the_nearest_Mo_site_A": 0.0, "Bader_charge_e": -0.5}, "over_the_lowest_form_eV": {"r²SCAN": 0.0}}], "lowest_form_over_the_lowest_state_of_Sb_here_eV": {"r²SCAN": 0.0, "PBEsol": 0.0, "RPBE": 0.0}}, {"defect": "Sb in place of Mo, with one Mo vacancy", "searched": {"PET-MAD": {"starts": 25, "forms": 6, "paths": 13}, "r²SCAN": {"forms": 3, "paths": 3}}, "forms": [{"form": "A", "Sb": {"neighbours_A": {"Mo": [2.74, 2.74, 2.74, 2.87, 2.87, 2.87, 3.0, 3.0, 3.0, 3.0, 3.3, 3.3, 3.3]}, "next_atom_beyond_those_A": 4.23, "Voronoi_volume_A3": 18.6, "from_the_nearest_Mo_site_A": 0.27, "Bader_charge_e": -0.47}, "emptiest_Mo_site_before_it_was_emptied": {"neighbours_A": {"Mo": [2.73, 2.73, 2.73, 2.73, 2.73, 2.73, 2.73, 2.73, 3.15, 3.15, 3.15, 3.15, 3.15, 3.15]}, "next_atom_beyond_those_A": 4.46, "Voronoi_volume_A3": 15.6}, "nearest_atom_to_that_site_now_A": 2.46, "Sb_to_that_A": 2.46, "over_the_lowest_form_eV": {"r²SCAN": 0.0}}, {"form": "B", "Sb": {"neighbours_A": {"Mo": [2.79, 2.8, 2.8, 2.8, 2.8, 2.8, 2.81, 2.81, 3.13, 3.13, 3.14, 3.14, 3.17, 3.17]}, "next_atom_beyond_those_A": 4.46, "Voronoi_volume_A3": 16.5, "from_the_nearest_Mo_site_A": 0.02, "Bader_charge_e": -0.49}, "emptiest_Mo_site_before_it_was_emptied": {"neighbours_A": {"Mo": [2.73, 2.73, 2.73, 2.73, 2.73, 2.73, 2.73, 2.73, 3.15, 3.15, 3.15, 3.15, 3.15, 3.15]}, "next_atom_beyond_those_A": 4.46, "Voronoi_volume_A3": 15.6}, "nearest_atom_to_that_site_now_A": 2.68, "Sb_to_that_A": 4.43, "over_the_lowest_form_eV": {"r²SCAN": 0.73}}], "lowest_form_over_the_lowest_state_of_Sb_here_eV": {"r²SCAN": 2.29, "PBEsol": 2.25, "RPBE": 2.04}, "main_hops": [{"hop": 1, "between_forms": ["A", "A"], "atoms_that_move_A": [["Sb", 2.19]], "Sb_at_the_top": {"neighbours_A": {"Mo": [2.71, 2.71, 2.71, 2.71, 2.71, 2.71]}, "next_atom_beyond_those_A": 3.42, "Voronoi_volume_A3": 20.2, "Bader_charge_e": -0.32}, "top_over_its_two_ends_eV": {"r²SCAN": [0.67, 0.67]}, "top_over_the_lowest_form_eV": {"r²SCAN": 0.67}}, {"hop": 2, "between_forms": ["A", "B"], "atoms_that_move_A": [["Mo", 2.68]], "Mo_at_the_top": {"neighbours_A": {"Mo": [2.62, 2.68, 2.68, 2.7, 2.7, 2.79, 3.18, 3.18], "Sb": [3.1]}, "next_atom_beyond_those_A": 3.57, "Voronoi_volume_A3": 19.2, "Bader_charge_e": 0.12}, "top_over_its_two_ends_eV": {"r²SCAN": [1.89, 1.16]}, "top_over_the_lowest_form_eV": {"r²SCAN": 1.89}}], "lowest_route_in_any_direction": {"hops_in_a_repeat": 7, "repeat_A": 2.74, "highest_hop": 2, "migration_barrier_eV": {"r²SCAN": 1.89, "PBEsol": 1.77, "RPBE": 1.7}}}, {"defect": "Sb as an interstitial, or on a site beside an interstitial Mo atom", "not_calculated": "The learned potential put this defect's forms, and any routes that it found, over 1 eV above another's."}], "at_the_interface": [{"defect": "Sb on a site", "searched": {"PET-MAD": {"starts": 29, "forms": 13}, "r²SCAN": {"forms": 1}}, "forms": [{"form": "A", "Sb": {"height_A": -1.61, "neighbours_A": {"Mo": [2.76, 2.76, 2.76, 2.76, 2.9, 2.91, 2.91, 2.91, 2.93], "Ti": [2.8], "N": [3.35, 3.35, 3.36, 3.36]}, "next_atom_beyond_those_A": 4.01, "Voronoi_volume_A3": 17.6, "from_the_nearest_Mo_site_A": 0.22, "Bader_charge_e": -0.69}, "over_the_lowest_form_eV": {"r²SCAN": 0.0}}], "lowest_form_over_the_lowest_state_of_Sb_here_eV": {"r²SCAN": 0.0, "PBEsol": 0.0, "RPBE": 0.0}}, {"defect": "Sb in place of Mo, with one Mo vacancy", "searched": {"PET-MAD": {"starts": 197, "forms": 175, "paths": 291}, "r²SCAN": {"forms": 16, "paths": 5, "further_tops_looked_at": 15}}, "forms": [{"form": "A", "Sb": {"height_A": -1.35, "neighbours_A": {"Mo": [2.76, 2.76, 2.83, 2.84, 3.08, 3.09, 3.09, 3.1, 3.17], "Ti": [2.89, 2.89], "N": [3.02, 3.02]}, "next_atom_beyond_those_A": 4.01, "Voronoi_volume_A3": 18.2, "from_the_nearest_Mo_site_A": 1.4, "Bader_charge_e": -0.64}, "emptiest_Mo_site_before_it_was_emptied": {"height_A": -0.82, "neighbours_A": {"N": [2.04]}, "next_atom_beyond_those_A": 2.52, "Voronoi_volume_A3": 15.1}, "nearest_atom_to_that_site_now_A": 1.41, "Sb_to_that_A": 1.41, "over_the_lowest_form_eV": {"r²SCAN": 0.0}}, {"form": "B", "Sb": {"height_A": -1.35, "neighbours_A": {"Mo": [2.76, 2.76, 2.83, 2.83, 3.09, 3.09, 3.1, 3.1, 3.16], "Ti": [2.9, 2.9], "N": [3.01, 3.01]}, "next_atom_beyond_those_A": 4.02, "Voronoi_volume_A3": 18.2, "from_the_nearest_Mo_site_A": 1.4, "Bader_charge_e": -0.64}, "emptiest_Mo_site_before_it_was_emptied": {"height_A": -0.82, "neighbours_A": {"N": [2.03]}, "next_atom_beyond_those_A": 2.51, "Voronoi_volume_A3": 15.1}, "nearest_atom_to_that_site_now_A": 1.41, "Sb_to_that_A": 1.41, "over_the_lowest_form_eV": {"r²SCAN": 0.04}}, {"form": "C", "Sb": {"height_A": -1.42, "neighbours_A": {"Mo": [2.69, 2.71, 2.73, 2.87, 2.87, 3.12, 3.18, 3.2], "Ti": [2.79, 3.31], "N": [2.94, 3.28]}, "next_atom_beyond_those_A": 3.66, "Voronoi_volume_A3": 18.9, "from_the_nearest_Mo_site_A": 0.64, "Bader_charge_e": -0.57}, "emptiest_Mo_site_before_it_was_emptied": {"height_A": -0.82, "neighbours_A": {"N": [2.04]}, "next_atom_beyond_those_A": 2.52, "Voronoi_volume_A3": 15.1}, "nearest_atom_to_that_site_now_A": 2.03, "Sb_to_that_A": 2.17, "over_the_lowest_form_eV": {"r²SCAN": 0.75}}, {"form": "D", "Sb": {"height_A": -1.54, "neighbours_A": {"Mo": [2.62, 2.64, 2.68, 2.74, 2.79, 2.89, 3.04], "Ti": [2.86], "N": [2.94]}, "next_atom_beyond_those_A": 3.31, "Voronoi_volume_A3": 18.4, "from_the_nearest_Mo_site_A": 1.17, "Bader_charge_e": -0.57}, "emptiest_Mo_site_before_it_was_emptied": {"height_A": -1.19, "neighbours_A": {"N": [2.3], "Mo": [2.6, 2.61, 2.67, 2.67, 2.86], "Ti": [2.78]}, "next_atom_beyond_those_A": 3.15, "Voronoi_volume_A3": 16.3}, "nearest_atom_to_that_site_now_A": 1.66, "Sb_to_that_A": 3.3, "host_atoms_well_off_their_sites": 1, "over_the_lowest_form_eV": {"r²SCAN": 1.76}}], "lowest_form_over_the_lowest_state_of_Sb_here_eV": {"r²SCAN": 0.43, "PBEsol": 0.44, "RPBE": 0.23}, "main_hops": [{"hop": 1, "between_forms": ["D", "C"], "atoms_that_move_A": [["Sb", 2.87], ["Mo", 1.14], ["Mo", 0.94], ["Mo", 0.85]], "Sb_at_the_top": {"height_A": -1.32, "neighbours_A": {"Mo": [2.53, 2.57, 2.75, 2.84, 2.96], "N": [2.66], "Ti": [2.92, 3.13]}, "next_atom_beyond_those_A": 3.37, "Voronoi_volume_A3": 19.6, "Bader_charge_e": -0.45}, "top_over_its_two_ends_eV": {"r²SCAN": [0.69, 1.71]}, "top_over_the_lowest_form_eV": {"r²SCAN": 2.46}}], "lowest_route_along_[010]": {"hops_in_a_repeat": 16, "repeat_A": {"[010]": 6.3, "[-100]": 6.3}, "highest_hop": 1, "migration_barrier_eV": {"r²SCAN": 2.46, "PBEsol": 2.42, "RPBE": 2.23}}, "lowest_route_along_[-100]": {"hops_in_a_repeat": 16, "repeat_A": {"[010]": 6.3, "[-100]": 6.3}, "highest_hop": 1, "migration_barrier_eV": {"r²SCAN": 2.46, "PBEsol": 2.42, "RPBE": 2.23}}}, {"defect": "Sb as an interstitial, or on a site beside an interstitial Mo atom", "not_calculated": "The learned potential put this defect's forms, and any routes that it found, over 1 eV above another's."}], "result": {"in the perfect crystal": {"carried_in_r²SCAN_by": "Sb in place of Mo, with one Mo vacancy", "activation_energy_eV": {"r²SCAN": 4.18, "PBEsol": 4.02, "RPBE": 3.74}}, "along [010]": {"carried_in_r²SCAN_by": "Sb in place of Mo, with one Mo vacancy", "activation_energy_eV": {"r²SCAN": 2.88, "PBEsol": 2.86, "RPBE": 2.47}}, "along [-100]": {"carried_in_r²SCAN_by": "Sb in place of Mo, with one Mo vacancy", "activation_energy_eV": {"r²SCAN": 2.88, "PBEsol": 2.86, "RPBE": 2.47}}, "segregation_energy_eV_negative_if_bound": {"r²SCAN": -1.55, "PBEsol": -1.44, "RPBE": -1.41}, "easiest_top_over_the_lowest_state_in_the_perfect_crystal_eV": {"r²SCAN": 1.33, "PBEsol": 1.42, "RPBE": 1.06}, "easiest_direction_less_the_perfect_crystal_eV": {"r²SCAN": -1.3, "PBEsol": -1.16, "RPBE": -1.27}, "agreement": "The methods agree on the sign. In r²SCAN, PBEsol and RPBE the activation energy is lower along the interface. They span 0.14 eV, or 11% of the largest.", "with_the_segregation_energy_counted": {"about": "That difference plus the segregation energy is the change in the activation energy of the flux of Sb, while it's dilute and in equilibrium with the perfect crystal. A strongly bound one soon fills its sites, and then gains less.", "easiest_direction_less_the_perfect_crystal_eV": {"r²SCAN": -2.85, "PBEsol": -2.6, "RPBE": -2.69}, "agreement": "The methods agree on the sign. In r²SCAN, PBEsol and RPBE that flux has a lower activation energy along the interface. They span 0.25 eV, or 9% of the largest."}, "log10_rates": {"about": "The common logarithm of (kT/h) exp(−E/kT), per second, with that activation energy as E. The prefactor is assumed, and entropies and correlation are left out, so it may be off by a few powers of ten.", "at_100_C": {"easiest direction": {"r²SCAN": -26.0, "PBEsol": -25.7, "RPBE": -20.5, "spread": 5.5}, "perfect crystal": {"r²SCAN": -43.6, "PBEsol": -41.4, "RPBE": -37.6, "spread": 6.0}}, "at_400_C": {"easiest direction": {"r²SCAN": -8.4, "PBEsol": -8.3, "RPBE": -5.3, "spread": 3.1}, "perfect crystal": {"r²SCAN": -18.1, "PBEsol": -17.0, "RPBE": -14.9, "spread": 3.2}}}}, "structures": {"of": "Sb in place of Mo, with one Mo vacancy, at the interface, relaxed in r²SCAN", "cell_A": [[6.3013, 6.3013, 0.0], [-6.3013, 6.3013, 0.0], [-0.3913, -0.3913, 23.6406]], "interface_at_z_A": 11.82, "symbols": "Ti N Ti N Ti N Ti N Ti N Ti N Ti N Ti N Ti N Mo Mo Mo Mo Mo Mo Mo Mo Ti N Ti N Ti N Ti N Ti N Ti N Ti N Ti N Ti N Ti N Ti N Ti N Ti N Ti N Ti N Ti N Ti N Ti N Ti N Ti N Ti N Ti N Ti N Ti N Ti N Ti N Ti N Mo Mo Mo Mo Mo Mo Mo Mo Mo Mo Mo Mo Mo Mo Mo Mo Mo Mo Mo Mo Mo Mo Mo Mo Mo Mo Mo Mo Mo Mo Mo Mo Mo Mo Mo Mo Mo Mo Mo Mo Mo Mo Mo Mo Mo Mo Mo Mo Mo Mo Mo Mo Mo Mo Mo Mo Mo Mo Mo Mo Mo Mo Mo Mo Sb", "lowest_form_A": [[6.43, -4.07, 19.22], [6.33, -6.25, 19.46], [2.11, 0.07, 19.35], [2.19, -2.01, 19.34], [4.27, -2.09, 19.35], [4.25, -4.17, 19.46], [10.57, 0.07, 19.35], [10.54, -2.02, 19.36], [6.41, 4.2, 19.25], [6.34, 2.15, 19.35], [8.4, 2.21, 19.25], [8.48, 0.04, 19.36], [8.42, -2.08, 19.26], [2.19, 2.15, 19.35], [4.27, 2.18, 19.27], [4.27, 0.07, 19.15], [6.38, 0.07, 19.27], [6.35, -2.0, 19.35], [5.86, 5.15, 21.56], [5.78, -4.72, 21.58], [9.35, 1.66, 21.56], [2.71, -1.48, 21.5], [2.71, 1.81, 21.5], [9.28, -1.22, 21.51], [6.01, -1.49, 21.5], [6.02, 1.83, 21.51], [6.36, 2.16, 12.75], [6.39, 0.02, 12.79], [8.48, 0.03, 12.98], [8.44, -2.06, 13.08], [4.23, 4.28, 12.98], [4.22, 2.19, 12.78], [4.34, 0.14, 12.92], [4.26, -2.05, 13.01], [6.41, -2.08, 12.99], [6.36, -4.14, 12.87], [8.42, -4.09, 12.99], [2.15, 0.06, 13.01], [2.08, -2.12, 12.93], [8.5, 2.12, 12.8], [4.29, -4.19, 12.98], [10.58, 0.08, 13.08], [6.31, -6.21, 12.98], [6.32, 4.3, 12.8], [6.36, 0.07, 15.02], [6.35, -2.03, 15.07], [8.46, -2.04, 15.11], [2.16, 2.15, 15.07], [4.27, 2.17, 15.02], [4.26, 0.07, 15.01], [4.25, -2.04, 15.02], [4.25, -4.14, 15.08], [6.36, -4.14, 15.12], [0.06, 0.05, 15.08], [2.16, 0.05, 15.02], [2.15, -2.05, 15.04], [8.45, 2.16, 15.04], [8.46, 0.06, 15.06], [10.56, 0.06, 15.11], [10.56, -2.04, 15.06], [6.36, 4.25, 15.04], [6.36, 2.16, 14.98], [6.33, -2.02, 17.19], [6.36, -4.14, 17.19], [2.18, 2.13, 17.19], [2.15, 0.06, 17.2], [4.25, 0.05, 17.18], [4.25, -2.05, 17.2], [4.25, -4.16, 17.24], [10.56, 0.06, 17.25], [6.35, -6.25, 17.24], [6.36, 4.26, 17.17], [2.18, -2.02, 17.18], [8.46, 2.16, 17.17], [8.48, 0.07, 17.21], [8.46, -2.04, 17.2], [10.56, -2.02, 17.21], [4.26, 2.17, 17.17], [6.35, 2.15, 17.17], [6.36, 0.06, 17.17], [1.26, 0.2, 23.03], [7.54, -2.96, 23.0], [4.39, -2.93, 23.03], [4.39, 0.19, 22.96], [4.39, 3.33, 22.99], [10.68, 0.19, 23.19], [7.52, 0.2, 22.99], [7.53, 3.34, 23.01], [3.22, 2.16, 0.98], [9.49, -1.0, 0.99], [6.36, -0.98, 0.98], [6.35, 2.15, 0.98], [6.37, 5.3, 1.0], [6.37, -4.13, 1.0], [9.49, 2.17, 1.0], [3.21, -0.98, 0.99], [4.78, 3.73, 2.53], [11.08, 0.58, 2.6], [7.92, 0.58, 2.53], [7.93, 3.74, 2.56], [1.64, 0.58, 2.54], [7.93, -2.56, 2.54], [4.78, -2.56, 2.54], [4.78, 0.58, 2.53], [9.51, 2.16, 4.15], [3.21, -0.99, 4.15], [6.36, 5.31, 4.15], [6.36, -4.14, 4.14], [6.36, -0.98, 4.14], [6.36, 2.16, 4.14], [3.21, 2.16, 4.14], [9.51, -0.99, 4.15], [4.78, -2.55, 5.69], [4.78, 0.58, 5.74], [1.64, 0.58, 5.69], [7.93, -2.56, 5.7], [7.94, 0.58, 5.68], [7.94, 3.74, 5.74], [4.78, 3.74, 5.68], [11.08, 0.59, 5.72], [6.37, -0.98, 7.29], [6.36, 2.16, 7.25], [3.22, 2.17, 7.29], [9.51, -0.99, 7.31], [9.5, 2.15, 7.29], [3.21, -0.99, 7.35], [6.35, 5.31, 7.29], [6.36, -4.14, 7.24], [7.91, 0.61, 8.76], [8.02, 3.82, 9.01], [4.81, 3.72, 8.76], [11.12, 0.62, 8.9], [4.91, -2.68, 8.75], [4.7, 0.51, 9.01], [1.51, 0.71, 8.75], [9.28, 2.09, 10.55], [2.27, -0.06, 11.01], [6.29, 5.08, 10.54], [6.36, -4.13, 10.58], [6.43, -0.75, 10.55], [6.37, 2.17, 10.1], [3.45, 2.23, 10.55], [4.14, -1.93, 11.01], [7.91, -2.59, 8.9], [9.51, -0.98, 10.47]], "top_of_the_easiest_route_A": [[6.43, -4.07, 19.22], [6.33, -6.25, 19.46], [2.11, 0.07, 19.35], [2.19, -2.01, 19.34], [4.27, -2.09, 19.35], [4.25, -4.17, 19.46], [10.57, 0.07, 19.35], [10.54, -2.02, 19.36], [6.41, 4.2, 19.25], [6.34, 2.15, 19.35], [8.4, 2.21, 19.25], [8.48, 0.04, 19.36], [8.42, -2.08, 19.26], [2.19, 2.15, 19.35], [4.27, 2.18, 19.27], [4.27, 0.07, 19.15], [6.38, 0.07, 19.27], [6.35, -2.0, 19.35], [5.86, 5.15, 21.56], [5.78, -4.72, 21.58], [9.35, 1.66, 21.56], [2.71, -1.48, 21.5], [2.71, 1.81, 21.5], [9.28, -1.22, 21.51], [6.01, -1.49, 21.5], [6.02, 1.83, 21.51], [6.36, 2.24, 12.81], [6.38, 0.11, 12.95], [8.39, 0.1, 13.02], [8.43, -1.98, 13.09], [4.22, 4.31, 12.95], [4.24, 2.22, 12.91], [4.37, 0.14, 12.97], [4.29, -1.96, 12.94], [6.4, -1.96, 13.02], [6.38, -4.06, 12.85], [8.4, -4.05, 13.01], [2.16, 0.11, 13.02], [2.12, -2.02, 13.01], [8.48, 2.22, 12.95], [4.35, -4.04, 13.03], [10.58, 0.13, 13.09], [6.37, -6.15, 12.98], [6.34, 4.34, 12.87], [6.37, 0.13, 15.1], [6.36, -1.99, 15.06], [8.47, -2.0, 15.13], [2.17, 2.2, 15.08], [4.27, 2.21, 15.02], [4.26, 0.11, 15.04], [4.27, -1.99, 15.03], [4.26, -4.1, 15.11], [6.37, -4.11, 15.11], [0.06, 0.1, 15.1], [2.16, 0.1, 15.04], [2.16, -2.0, 15.08], [8.45, 2.21, 15.06], [8.47, 0.11, 15.09], [10.57, 0.11, 15.08], [10.56, -2.0, 15.07], [6.35, 4.3, 15.06], [6.36, 2.21, 15.03], [6.33, -2.0, 17.19], [6.36, -4.12, 17.19], [2.18, 2.16, 17.2], [2.15, 0.08, 17.21], [4.25, 0.07, 17.19], [4.26, -2.03, 17.21], [4.26, -4.14, 17.24], [10.57, 0.08, 17.23], [6.34, -6.23, 17.26], [6.36, 4.28, 17.18], [2.18, -2.0, 17.2], [8.46, 2.18, 17.18], [8.49, 0.08, 17.23], [8.46, -2.02, 17.21], [10.57, -1.99, 17.23], [4.26, 2.19, 17.18], [6.35, 2.17, 17.2], [6.37, 0.09, 17.2], [1.26, 0.16, 23.02], [7.53, -2.99, 22.98], [4.39, -2.96, 23.02], [4.38, 0.16, 22.94], [4.39, 3.3, 22.97], [10.68, 0.16, 23.17], [7.52, 0.16, 22.98], [7.53, 3.3, 22.99], [3.22, 2.09, 0.96], [9.49, -1.06, 0.96], [6.35, -1.04, 0.97], [6.34, 2.09, 0.96], [6.36, 5.23, 0.98], [6.36, -4.19, 0.98], [9.48, 2.11, 0.99], [3.2, -1.04, 0.97], [4.77, 3.64, 2.5], [11.07, 0.49, 2.56], [7.91, 0.5, 2.51], [7.92, 3.65, 2.52], [1.63, 0.49, 2.51], [7.92, -2.65, 2.5], [4.77, -2.64, 2.52], [4.77, 0.5, 2.5], [9.49, 2.05, 4.13], [3.2, -1.11, 4.11], [6.35, 5.19, 4.11], [6.35, -4.25, 4.09], [6.34, -1.1, 4.12], [6.34, 2.04, 4.12], [3.2, 2.05, 4.12], [9.49, -1.11, 4.11], [4.75, -2.7, 5.65], [4.77, 0.44, 5.68], [1.62, 0.43, 5.64], [7.92, -2.7, 5.63], [7.91, 0.44, 5.66], [7.92, 3.6, 5.68], [4.77, 3.59, 5.64], [11.06, 0.44, 5.65], [6.33, -1.14, 7.26], [6.34, 2.0, 7.24], [3.23, 1.98, 7.26], [9.49, -1.16, 7.22], [9.45, 1.99, 7.28], [3.21, -1.16, 7.28], [6.36, 5.11, 7.23], [6.32, -4.32, 7.15], [7.97, 0.37, 8.79], [7.96, 3.67, 8.85], [4.79, 3.58, 8.73], [11.17, 0.42, 8.71], [4.84, -2.91, 8.78], [4.68, 0.25, 8.89], [1.48, 0.52, 8.72], [7.78, -2.9, 8.63], [8.85, 2.22, 10.88], [2.3, -0.06, 10.99], [6.32, 4.75, 10.7], [6.37, -4.38, 10.49], [6.3, 1.82, 10.09], [3.85, 2.17, 10.84], [10.52, 0.29, 11.09], [3.98, -1.9, 10.88], [8.96, -1.67, 10.5]]}, "run_times": ["search for forms and paths on the learned potential PET-MAD, 22 runs (127 to 146 atoms): 2 to 2,402 s each on 8 vCPUs (AMD EPYC, Intel Xeon).", "search for forms and paths on the learned potential PET-MAD, 2 runs (145 to 147 atoms): 1,431 to 6,413 s each on 16 vCPUs (AMD EPYC, Intel Xeon).", "force constants on the learned potential PET-MAD, from which DFT's optimiser starts, 8 runs (145 to 146 atoms): 40 to 180 s each on 8 vCPUs (AMD EPYC, Intel Xeon).", "r²SCAN relaxations of forms, paths and saddles in the DFT code, 13 runs (145 to 146 atoms): 14 to 236 s each on one H100.", "r²SCAN single point, with a search for lower electronic states, in the DFT code, 11 runs (127 to 146 atoms): 35 to 58 s each on one H100.", "PBEsol stresses of the perfect crystal, for its lattice, in the DFT code (1 atoms): 5 s on 16 vCPUs (AMD EPYC).", "PBEsol single point, with a search for lower electronic states, in the DFT code, 7 runs (127 to 146 atoms): 25 to 36 s each on one H100.", "RPBE stresses of the perfect crystal, for its lattice, in the DFT code (1 atoms): 4 s on 16 vCPUs (AMD EPYC).", "RPBE single point, with a search for lower electronic states, in the DFT code, 7 runs (127 to 146 atoms): 19 to 30 s each on one H100.", "r²SCAN single point, with a search for lower electronic states, in the DFT code (146 atoms): 46 s on one H200.", "PBEsol single point, with a search for lower electronic states, in the DFT code (146 atoms): 37 s on one H200.", "RPBE single point, with a search for lower electronic states, in the DFT code (146 atoms): 33 s on one H200.", "r²SCAN relaxations of forms, paths and saddles in the DFT code, 7 runs (127 to 128 atoms): 443 to 1,553 s each on 8 vCPUs (AMD EPYC 9755).", "r²SCAN single point, with a search for lower electronic states, in the DFT code (128 atoms): 387 s on 16 vCPUs (AMD EPYC).", "PBEsol single point, with a search for lower electronic states, in the DFT code (128 atoms): 217 s on 16 vCPUs (AMD EPYC).", "RPBE single point, with a search for lower electronic states, in the DFT code (128 atoms): 160 s on 16 vCPUs (AMD EPYC)."]}